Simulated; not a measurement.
{"film": "amorphous HfAl₂O₅", "guest": "K", "charge": "+1", "method": "Plane-wave PAW DFT in our DFT code, at Γ, in fixed periodic cells with one added atom of the guest. Many starts were proposed by a learned potential, and r²SCAN found every structure here, with a cutoff of 330 eV, coarse grids and a held total spin. Energies are single points at those structures, with a free spin and the program's search for lower electronic states, in r²SCAN, r²SCAN+rVV10 and PBEsol at 570 eV, and in HSE06 and DD-PBE0 at 510 eV. (The cutoffs are smooth, and the program's warnings quote their upper ends, 10% higher.) Another method may prefer another site, spin or path than r²SCAN's. DD-PBE0 is PBE0 with 1/ε∞ of exact exchange, here 0.3. A full shell with a wide gap was tested for a magnetic state only in r²SCAN. There is no spin–orbit coupling, and no thermal or zero-point term. A cell's highest filled and lowest empty Kohn–Sham levels are given where they lie at the guest, shifted for its images, which can put them outside the gap.", "cells": "The film is modelled by 6 periodic cells, with no surface, which were chosen from 8 for a low energy and a wide gap. First the learned potential PET-MAD-S 1.6 quenched them from the melt at a median rate of about 70 K/ps, with springs to keep hot anions from pairing. r²SCAN, in an earlier build of our DFT code, then aged each by keeping whichever of over 100 local disturbances lowered it, and r²SCAN+rVV10 relaxed it to zero stress. This record uses 2 of them.", "check_against_measurements": "This film and charge haven't been checked. In the method's main check, which it missed, singly charged ions' barriers in SiO₂ and As₂Se₃ were about a quarter too low. Six looser comparisons were from 56% too low to 31% too high, and four disputed or doubtful measurements were missed by factors of 2 to 9.", "known_errors": "Cells' barriers scatter by a median 21% of their mean. A missed chain leaves a barrier too high, and a missed site too low. Searched twice as hard from another seed, 11 barriers under 2.8 eV moved by a mean of 7% (37% at worst). Higher ones are usually too high: 11 moved by a mean of 12% (39% at worst), mostly downwards. The RPA, at r²SCAN's structures, differed from 113 full shells' barriers by a mean of 4%, and VASP's r²SCAN from 14 barriers by 1%. In cells four times as large, 9 barriers at charge +1 moved by a mean of 1.4%, and 3 other saddles weren't found again. Real films have rarer and deeper traps, and other defects, than a few small cells do.", "film_alone": {"atoms_in_a_cell": {"Al": 28, "Hf": 14, "O": 70}, "density_g_per_cm3": 5.83, "r²SCAN_permittivity_at_Γ_as_a_median_of_three_cells": {"static": 13.56, "optical": 3.38}, "gap_at_Γ_eV": {"r²SCAN": 4.77, "r²SCAN+rVV10": 4.72, "PBEsol": 4.12, "HSE06": 5.89, "DD-PBE0": 7.15}}, "definitions": "A cell's barrier is the highest top on the lowest chain of hops found that takes the guest from its lowest site to a site at least 10 Å away, and counts from the lowest site. The search, in r²SCAN, pulled the guest from the low sites in many directions, ran elastic bands between some of them, converged the saddles that mattered, and relaxed to both sides of each. The other methods were run only at the first site and r²SCAN's one or two highest tops, so they can miss their own highest. It's that atom's own barrier, with no field and no other defect. The charge is the whole cell's, and the barrier has no correction for its images. The film's strain energy is that of its atoms as they stand, with the guest taken away, over the untouched film. Its lasting change compares the last site with the first, each emptied and relaxed. Two of the film's atoms count as bonded up to 0.33 Å over their covalent radii's sum, unless both are Si, Ge, B or P and they share two or more N, O or C neighbours. A bond is listed as broken or made only if their distance also changes by over 0.5 Å, and a metal's contacts with metals, Si or Ge aren't listed.", "this_charge's_mean_energy_over_the_stablest_at_mid-gap_eV": {"r²SCAN": 0.0, "HSE06": 0.0}, "methods_spread_percent_of_r²SCAN's": 8, "methods_agree_on_the_cells'_order": true, "by_cell": {"cell 1": {"search": "4 paths that a learned potential proposed, 206 pulls and 8 bands met 77 sites and 35 converged saddles, in 9,261 force calls, of which the last 5,224 gained little or nothing.", "r²SCAN": {"lowest_site": {"film's_bonds_changed": {"broken": {"Al–O": 8, "Hf–O": 6}, "made": {"Al–O": 5, "Hf–O": 6}}, "neighbours_Å": "O 2.42, O 2.50, O 2.51, O 2.53, O 2.64, O 2.68, Al 2.80, O 2.94", "guest's_Bader_charge_e": 0.82, "cell's_moment_μB": 0, "film's_strain_energy_eV": 0.07, "atoms_within_3.6_Å_of_the_guest_xyz": "O -1.63 0.44 1.74; O 2.22 -0.96 0.64; O 1.46 0.76 -1.89; O -2.34 -0.53 -0.82; O 2.08 1.62 0.19; O -0.25 -2.65 -0.29; Al 2.72 0.16 -0.62; O -1.92 2.22 0.16; Al -2.91 0.68 0.49; Al -2.01 -2.26 -0.65; Al 1.40 2.52 -1.24; Al -1.39 2.31 1.88; O 0.32 2.70 1.87; Al -1.31 -0.71 3.00; O -0.24 -2.10 2.66; Al 0.26 -3.15 1.33; Al 1.21 -0.24 -3.28; O -0.18 3.09 -1.77"}, "highest_top": {"distance_from_the_lowest_site_Å": 3.9, "film's_bonds_changed_since_then": {"broken": {"Al–O": 4, "Hf–O": 4}, "made": {"Al–O": 4, "Hf–O": 3}}, "neighbours_Å": "O 2.26, O 2.28, O 2.40, O 2.42, O 2.53, O 2.57, Al 2.59, Al 2.65, Hf 2.71, O 2.74", "guest's_Bader_charge_e": 0.74, "cell's_moment_μB": 0, "film's_strain_energy_eV": 1.39, "atoms_within_3.6_Å_of_the_guest_xyz": "O -0.07 -2.12 -0.79; O -0.34 1.56 1.63; O -1.13 1.81 -1.09; O 1.33 -1.05 1.72; O -2.41 0.10 0.77; O 1.90 1.60 0.66; Al 1.39 -2.16 0.33; Al 0.37 2.61 0.25; Hf -0.43 -0.77 -2.56; O 1.34 -0.04 -2.39; Al 1.24 1.00 2.31; Al -2.71 0.87 -0.82; Al -2.03 1.33 2.03; O -2.45 -0.59 -1.94; O 2.74 -1.70 -0.69"}, "hops": [{"top_eV": 0.92, "neighbours_at_the_top_Å": "O 2.35, O 2.36, O 2.43, O 2.57, O 2.78", "next_site_eV": 0.51, "neighbours_there_Å": "O 2.50, O 2.51, O 2.56, O 2.57, O 2.71, O 2.71, Al 2.85, O 2.89, O 2.94, O 3.00, O 3.11", "guest_moves_Å": 2.7, "film's_largest_move_Å": 0.6, "lesser_sites_passed": 1}, {"top_eV": 2.36, "neighbours_at_the_top_Å": "O 2.40, O 2.43, O 2.54, O 2.55, O 2.62, Hf 2.89, O 2.92, O 3.00", "next_site_eV": 1.38, "neighbours_there_Å": "O 2.47, O 2.48, O 2.51, O 2.52, O 2.68, O 2.79, O 2.93, O 3.08", "guest_moves_Å": 3.4, "film's_largest_move_Å": 1.2}, {"top_eV": 2.62, "neighbours_at_the_top_Å": "O 2.37, O 2.48, O 2.60, O 2.60, O 2.64, O 2.74, O 2.87, Hf 2.92", "next_site_eV": 0.17, "neighbours_there_Å": "O 2.46, O 2.49, O 2.56, O 2.58, O 2.67, O 2.71, O 2.78, O 3.02, O 3.17", "guest_moves_Å": 5.7, "film's_largest_move_Å": 1.3, "lesser_sites_passed": 2}, {"top_eV": 3.94, "neighbours_at_the_top_Å": "O 2.26, O 2.28, O 2.40, O 2.42, O 2.53, O 2.57, Al 2.59, Al 2.65, Hf 2.71, O 2.74", "next_site_eV": 2.01, "neighbours_there_Å": "O 2.40, O 2.42, O 2.46, O 2.48, O 2.56, O 2.89, O 3.05, O 3.11, O 3.27", "guest_moves_Å": 5.4, "film's_largest_move_Å": 0.9, "lesser_sites_passed": 1}, {"top_eV": 2.83, "top_is": "the highest point of a pull or a band, as no saddle converged", "neighbours_at_the_top_Å": "O 2.29, O 2.35, O 2.38, O 2.44, O 3.06, O 3.08, O 3.12, O 3.26", "next_site_eV": 1.73, "neighbours_there_Å": "O 2.31, O 2.39, O 2.43, O 2.50, O 2.55, O 2.74, O 2.86, O 2.99", "guest_moves_Å": 2.3, "film's_largest_move_Å": 1.0}, {"top_eV": 3.8, "neighbours_at_the_top_Å": "O 2.36, O 2.37, O 2.59, O 2.66, O 2.76, Hf 2.81, Hf 2.90, O 2.90, O 2.91", "next_site_eV": 0.17, "neighbours_there_Å": "O 2.46, O 2.49, O 2.56, O 2.58, O 2.67, O 2.71, O 2.78, O 3.02, O 3.17", "guest_moves_Å": 5.9, "film's_largest_move_Å": 0.6, "lesser_sites_passed": 1}], "film's_bonds_changed_at_the_end": {"broken": {"Al–O": 3, "Hf–O": 1}, "made": {"Al–O": 2, "Hf–O": 1}}, "lasting_change_in_the_film_eV": 0.21}}, "cell 2": {"search": "3 paths that a learned potential proposed, 603 pulls and 25 bands met 100 sites and 32 converged saddles, in 17,943 force calls, of which the last 5,000 gained little or nothing.", "r²SCAN": {"lowest_site": {"film's_bonds_changed": {"broken": {"Al–O": 8, "Hf–O": 5}, "made": {"Al–O": 6, "Hf–O": 3}}, "neighbours_Å": "O 2.44, O 2.46, O 2.53, O 2.60, O 2.68, O 2.82, O 2.83", "guest's_Bader_charge_e": 0.81, "cell's_moment_μB": 0, "film's_strain_energy_eV": 0.68, "atoms_within_3.6_Å_of_the_guest_xyz": "O 2.27 0.24 0.87; O -1.24 0.45 -2.07; O -1.80 1.73 0.43; O -1.57 -0.73 1.94; O 1.75 -0.11 -2.03; O 1.39 -2.25 -0.99; O -1.11 -2.60 0.04; Al -2.43 1.35 -1.22; Al -2.25 0.86 1.88; Al 0.72 -1.56 -2.54; Hf 3.04 -0.92 -0.54; O 0.50 -2.22 2.51; O 0.85 3.29 -0.55; Hf 0.82 -3.33 0.74; Hf 2.10 -0.85 2.72; Al -2.36 -2.30 1.31"}, "highest_top": {"distance_from_the_lowest_site_Å": 4.1, "film's_bonds_changed_since_then": {"broken": {"Al–O": 5, "Hf–O": 1}, "made": {"Al–O": 5, "Hf–O": 5}}, "neighbours_Å": "O 2.28, O 2.36, O 2.47, O 2.51, O 2.66, Al 2.67, O 2.94, O 3.22", "guest's_Bader_charge_e": 0.78, "cell's_moment_μB": 0, "film's_strain_energy_eV": 2.91, "atoms_within_3.6_Å_of_the_guest_xyz": "O 0.93 -0.88 -1.89; O -0.37 -2.34 0.03; O -0.88 1.51 1.75; O 2.39 0.74 -0.14; O 0.23 2.63 -0.28; Al -1.74 0.00 2.02; Al 1.77 2.22 0.54; O -2.84 0.53 0.54; Al 1.11 -2.59 -0.99; Hf -1.92 2.33 0.26; O -1.50 2.00 -2.02; Al 2.12 0.26 -2.48; O -0.58 -0.90 3.10; Al -1.96 -2.69 0.47; Al 0.09 2.80 -2.11; O -2.74 -1.55 1.66"}, "hops": [{"top_eV": 2.09, "top_is": "the highest point of a pull or a band, as no saddle converged", "neighbours_at_the_top_Å": "O 2.18, O 2.36, O 2.44, O 2.64, O 2.78, Al 2.83, O 3.02", "next_site_eV": 0.31, "neighbours_there_Å": "O 2.40, O 2.57, O 2.60, O 2.61, O 2.68, O 2.95, O 3.09", "guest_moves_Å": 1.2, "film's_largest_move_Å": 1.6, "lesser_sites_passed": 2}, {"top_eV": 1.83, "top_is": "a site with next to no barrier beside it", "neighbours_at_the_top_Å": "O 2.35, O 2.45, O 2.45, O 2.49, O 2.94, O 3.12, O 3.13", "next_site_eV": 0.8, "neighbours_there_Å": "O 2.33, O 2.42, O 2.47, O 2.63, O 2.67, O 2.80, O 3.03, O 3.11", "guest_moves_Å": 0.1, "film's_largest_move_Å": 1.5, "lesser_sites_passed": 5}, {"top_eV": 2.23, "neighbours_at_the_top_Å": "O 2.36, O 2.39, O 2.45, O 2.48, O 2.55, Al 2.57, O 2.64, O 3.12", "next_site_eV": 0.19, "neighbours_there_Å": "O 2.43, O 2.46, O 2.57, O 2.57, O 2.62, O 2.72, O 2.89", "guest_moves_Å": 1.3, "film's_largest_move_Å": 1.1, "lesser_sites_passed": 2}, {"top_eV": 3.2, "neighbours_at_the_top_Å": "O 2.28, O 2.36, O 2.47, O 2.51, O 2.66, Al 2.67, O 2.94, O 3.22", "next_site_eV": 0.46, "neighbours_there_Å": "O 2.45, O 2.48, O 2.50, O 2.51, O 2.57, O 2.60, O 2.78, O 2.80", "guest_moves_Å": 7.3, "film's_largest_move_Å": 1.8, "lesser_sites_passed": 3}, {"top_eV": 2.28, "neighbours_at_the_top_Å": "O 2.32, O 2.46, O 2.48, O 2.52, O 2.60, O 2.61, O 2.89, Hf 2.89", "next_site_eV": 1.6, "neighbours_there_Å": "O 2.34, O 2.44, O 2.46, O 2.52, O 2.59, O 2.65, O 2.76", "guest_moves_Å": 0.2, "film's_largest_move_Å": 2.0, "lesser_sites_passed": 1}, {"top_eV": 2.82, "neighbours_at_the_top_Å": "O 2.24, O 2.26, O 2.42, O 2.55, O 2.76, O 2.91, O 3.08, O 3.18, O 3.28", "next_site_eV": 2.65, "neighbours_there_Å": "O 2.28, O 2.34, O 2.42, O 2.45, O 2.45, O 2.62, O 3.01", "guest_moves_Å": 3.6, "film's_largest_move_Å": 0.7}], "film's_bonds_changed_at_the_end": {"broken": {"Al–O": 13, "Hf–O": 6}, "made": {"Al–O": 11, "Hf–O": 6}}, "lasting_change_in_the_film_eV": 0.66}}}, "doubts": ["Some of these results are doubtful; see the notes after them."], "notes_on_the_results": {"doubts": ["In cell 2 the guest leaves the film damaged, so a lower way probably exists, which may be a collective one."]}, "run_times": ["further relaxations at one charge, in r²SCAN at the searches' cutoff, in our DFT code, 2 runs (113 atoms): 56 to 59 s each on one H100.", "a stretch of the search for hops, in r²SCAN at the searches' cutoff, in our DFT code, 4 runs (113 atoms): 325 to 1,831 s each on one H100.", "searches for saddles and their ends with a learned potential, and not DFT, 4 runs (113 atoms): 787 to 889 s each on one shared H100.", "saddles from proposed paths, in r²SCAN at the searches' cutoff, in our DFT code, 2 runs (113 atoms): 71 to 103 s each on one H100.", "single points in r²SCAN, with the search for lower states, in our DFT code, 8 runs (112 to 113 atoms): 166 to 745 s each on 8 vCPUs (AMD EPYC 9755).", "single points in r²SCAN, then r²SCAN+rVV10, then PBEsol, with the search for lower states, in our DFT code, 5 runs (113 atoms): 130 to 190 s each on 8 vCPUs (AMD EPYC 9755).", "single points in HSE06, then DD-PBE0, with the search for lower states, in our DFT code, 5 runs (113 atoms): 16 to 21 s each on one H100.", "relaxations of the film with the guest taken out, in r²SCAN at the searches' cutoff, in our DFT code, 2 runs (112 atoms): 320 to 402 s each on 4 vCPUs (AMD EPYC 9755).", "single point with r²SCAN, then the RPA, in our DFT code, 3 runs (113 atoms): 34 to 51 s each on one H100."]}